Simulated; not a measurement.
{"reaction": "SiF3(NMe2) → SiF3 + NMe2", "what": "Loss of NMe2 from (dimethylamino)trifluorosilane as a radical, in the gas", "ligands": {"NMe2": "dimethylamido"}, "about": "Each species is calculated as one uncharged molecule in vacuum, in its lowest form found, whatever its form in a real solid, liquid or vapour. Molecules are chosen to fill series, and some have never been made.", "series": ["Loss of X from SiF3X as a radical, in the gas", "Loss of NMe2 from Si(NMe2)Z3 as a radical, in the gas", "Loss of NMe2 from Si(NMe2)ₙF₄₋ₙ as a radical, in the gas"], "method": {"program": "The DFT code, in Gaussian basis sets, with all electrons and scalar relativity (X2C).", "structures": "Shapes, conformers and spins were searched with the learned potential OrbMol-v2. The lowest few of each spin were then relaxed in PBE0-D3(BJ), which also gave the harmonic vibrations. That used x2c-TZVPPall on C and H, and the energies' basis on other atoms.", "energies": "Single points on those structures, each with a search for lower electronic states, in x2c-TZVPPall (quadruple zeta from K on) with added diffuse functions, and with no counterpoise correction. Open shells are unrestricted, and so is a singlet where that lowers it. Each species has the spin that is lowest in ωB97M-V, which is the main method. ωB97M(2) is a double hybrid.", "CCSD(T)": "On restricted Hartree–Fock orbitals, in x2c-TZVPPall, plus MP2's change on going to x2c-QZVPPall with added diffuse functions. Hf to Hg instead have cc-pwCVTZ-PP and cc-pwCVQZ-PP, with core potentials. The valence is correlated, with any shells just under it, and the rest is frozen. It isn't extrapolated to a complete basis.", "thermal_terms": "An ideal gas at 1 bar, of rigid rotors with PBE0-D3(BJ)'s unscaled harmonic vibrations. The entropy of modes under about 100 cm⁻¹ is damped by Grimme's formula. Only one conformer counts, so entropies and free energies of floppy molecules are rough. All the methods share these terms, and the spin–orbit shift.", "charges_and_bond_orders": "Intrinsic charges and spin populations come from the DFT code's own form of intrinsic atomic orbitals, and bond orders are Wiberg–Mayer indices in similar orbitals.", "spin_orbit_coupling": "Only degenerate radicals' first-order lowering is counted, from their PBE0 orbitals, or for a free atom from the DFT code's built-in PBE atom."}, "check_against_measurements": "This reaction counts as unchecked, as the check had too few cases like it. On 36 measured main-group bond enthalpies (nearly all to H, halogens or alkyls, and none of them to Ga or In), ωB97M-V is off by a mean of 10 kJ/mol (3.1%), and passes the marks that were set beforehand.", "check_of_the_search": "Of 139 random reactions that were searched again, with 2.5 times the effort and other random starts, 0 of 263 species and 2 of 32 saddles came out over 4 kJ/mol lower. The largest fall in a barrier was 41 kJ/mol (13%). The reaction enthalpies moved by a mean of 0.1 kJ/mol (0.04%). That leaves out 1 whose repeat hadn't ended.", "products_less_reactants": {"enthalpy_at_298_K_kJ_per_mol": {"ωB97M-V": 446.7, "PBE0-D3(BJ)": 420.3, "r²SCAN-D4": 406.6, "ωB97M(2)": 445.6, "CCSD(T)": 447.0}, "agreement": "The 5 values agree on its sign. They span 40 kJ/mol, or 9% of ωB97M-V's.", "its_parts_kJ_per_mol": {"ωB97M-V electronic energy": 462.2, "spin–orbit shift": 0.0, "PBE0-D3(BJ) zero-point energy": -18.4, "heating to 298 K": 2.9}, "PBE0-D3(BJ)_entropy_at_298_K_J_per_mol_K": 189, "ωB97M-V_Gibbs_energy_at_1_bar_kJ_per_mol": {"298 K": 390, "500 K": 352, "700 K": 314}, "D3(BJ)_dispersion's_part_of_PBE0's_value_kJ_per_mol": 9.9}, "the_broken_bond_in_PBE0-D3(BJ)": {"ligand": "NMe2", "distances_Å": {"Si–N": 1.671}, "bond_order": 0.89, "relaxed_force_constant_N_per_m": 526, "ligand's_intrinsic_charge_e": -0.33, "ligand's_Bader_charge_e": -0.74, "electronic_energy_to_part_the_unrelaxed_fragments_kJ_per_mol": 439, "their_relaxation_afterwards_kJ_per_mol": {"the rest": -2, "the ligand": -3}}, "ceilings_on_the_rate": {"method": "A rough ceiling, as no path was searched: the equilibrium constant, times the rate at which the two products would rejoin if every collision of hard spheres 5 Å across did so, and at most kT/h. A barrier to rejoining, a change of spin or the need to line up makes the real rate lower, perhaps by powers of ten. It's the forward rate alone, in the high-pressure limit, so a small molecule at a reactor's pressure can be far slower, and a surface far faster. The rates aren't checked against measurements, and an error of 10 kJ/mol changes one 8-fold at 300 °C. The methods share their entropies, whose error can be tenfold too, and isn't in the spread.", "200 °C": {"log10_of_the_rate_per_s": {"ωB97M-V": -29.6, "PBE0-D3(BJ)": -26.6, "r²SCAN-D4": -25.1, "ωB97M(2)": -29.4, "CCSD(T)": -29.6}, "spread_across_methods_in_powers_of_ten": 4.5, "in_ωB97M-V": {"set_by": "the products' parting", "ΔH_kJ_per_mol": 446, "log10_of_the_prefactor_of_exp(−ΔH/RT)_per_s": 19.6}}, "300 °C": {"log10_of_the_rate_per_s": {"ωB97M-V": -21.0, "PBE0-D3(BJ)": -18.6, "r²SCAN-D4": -17.3, "ωB97M(2)": -20.9, "CCSD(T)": -21.0}, "spread_across_methods_in_powers_of_ten": 3.7, "in_ωB97M-V": {"set_by": "the products' parting", "ΔH_kJ_per_mol": 445, "log10_of_the_prefactor_of_exp(−ΔH/RT)_per_s": 19.6}}, "400 °C": {"log10_of_the_rate_per_s": {"ωB97M-V": -15.0, "PBE0-D3(BJ)": -12.9, "r²SCAN-D4": -11.9, "ωB97M(2)": -14.9, "CCSD(T)": -15.0}, "spread_across_methods_in_powers_of_ten": 3.1, "in_ωB97M-V": {"set_by": "the products' parting", "ΔH_kJ_per_mol": 444, "log10_of_the_prefactor_of_exp(−ΔH/RT)_per_s": 19.5}}}, "species": [{"species": "SiF3(NMe2)", "name": "(dimethylamino)trifluorosilane", "formula": "C2H6F3NSi", "spin": "singlet", "starts_relaxed": {"by the learned potential": 16, "by DFT, until clearly higher": 1}, "in_PBE0-D3(BJ)": {"bonds_to_the_centre": [{"ligand": "F", "count": 3, "distances_Å": {"Si–F": 1.576}, "bond_order": 0.68, "relaxed_force_constant_N_per_m": 573, "ligand's_intrinsic_charge_e": -0.55}, {"ligand": "NMe2", "count": 1, "distances_Å": {"Si–N": 1.671}, "bond_order": 0.89, "relaxed_force_constant_N_per_m": 526, "ligand's_intrinsic_charge_e": -0.33}], "angles_degrees": {"F–Si–F": [105, 110], "F–Si–N": [110, 116]}, "centre's_charge_e": {"intrinsic": 1.99, "Bader": 3.29}, "dipole_moment_D": 2.89, "highest_filled_level_eV": -7.3, "orbital_gap_eV": 6.99, "zero_point_energy_kJ_per_mol": 243.2, "entropy_at_298_K_J_per_mol_K": 374, "strongest_harmonic_infrared_bands_[cm⁻¹,km/mol]": [[882, 135], [953, 188], [985, 179], [1054, 170], [3012, 116]], "atoms_Å": "Si 0.000 0.000 0.000; F -1.143 0.757 -0.778; F -0.592 -0.678 1.294; F 0.426 -1.197 -0.942; C 2.130 0.813 1.509; N 1.216 1.068 0.416; C 1.607 2.167 -0.440; H 3.129 0.547 1.146; H 2.223 1.703 2.140; H 1.766 -0.002 2.135; H 0.866 2.332 -1.222; H 1.688 3.091 0.143; H 2.576 1.982 -0.918"}}, {"species": "SiF3", "name": "silicon trifluoride", "formula": "F3Si", "spin": "doublet", "⟨S²⟩_in_ωB97M-V": 0.751, "starts_relaxed": {"by the learned potential": 16, "by DFT, until clearly higher": 3}, "in_PBE0-D3(BJ)": {"bonds_to_the_centre": [{"ligand": "F", "count": 3, "distances_Å": {"Si–F": 1.581}, "bond_order": 0.73, "relaxed_force_constant_N_per_m": 555, "ligand's_intrinsic_charge_e": -0.54}], "angles_degrees": {"F–Si–F": [108]}, "centre's_charge_e": {"intrinsic": 1.63, "Bader": 2.55}, "centre's_intrinsic_spin_population": 0.83, "dipole_moment_D": 1.11, "highest_filled_level_eV": -7.92, "orbital_gap_eV": 4.48, "zero_point_energy_kJ_per_mol": 22.1, "entropy_at_298_K_J_per_mol_K": 283, "strongest_harmonic_infrared_bands_[cm⁻¹,km/mol]": [[282, 20], [399, 58], [826, 75], [954, 371]], "atoms_Å": "Si 0.000 0.000 0.000; F -1.015 0.765 0.940; F -0.079 0.652 -1.438; F 1.459 0.234 0.562"}}, {"species": "NMe2", "name": "dimethylaminyl radical", "formula": "C2H6N", "smiles": "C[N]C", "spin": "doublet", "⟨S²⟩_in_ωB97M-V": 0.754}], "run_times": ["search over shapes, conformers and spins, with the learned potential OrbMol-v2, 3 runs (4 to 13 atoms): 11 to 37 s each on 4 vCPUs (AMD EPYC).", "PBE0-D3(BJ) relaxations and vibrations, in the DFT code, 3 runs (4 to 13 atoms): 16 to 118 s each on 4 vCPUs (AMD EPYC).", "single points in four functionals, with PBE0's charges and bond orders, in the DFT code, 3 runs (4 to 13 atoms): 13 to 85 s each on 4 vCPUs (AMD EPYC).", "CCSD(T) in a triple-zeta basis, and MP2 in a quadruple-zeta one, in the DFT code (13 atoms): 88 s on 16 vCPUs (AMD EPYC).", "CCSD(T) in a triple-zeta basis, and MP2 in a quadruple-zeta one, in the DFT code (4 atoms): 16 s on 4 vCPUs (AMD EPYC).", "CCSD(T) in a triple-zeta basis, and MP2 in a quadruple-zeta one, in the DFT code (9 atoms): 28 s on 8 vCPUs (AMD EPYC).", "PBE0-D3(BJ) single points of the two unrelaxed fragments, in the DFT code (4 atoms): 8 s on 4 vCPUs (AMD EPYC)."]}